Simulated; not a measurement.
{"formula": "MgNiN", "space_group": "P4/mmm", "property": "magnetic moments under pressure", "method": {"name": "r²SCAN, from cells of slightly less and more volume with the shape and atoms relaxed, at 0 K", "program": "dft", "known_error": "In our tests of r²SCAN on three strongly magnetic metals, the net moment's fall with pressure was within 12% of the measured one in two of them, but three times too small in YFe₂, and in 29 crystals whose d ln m/d ln V was 1 or more, another meta-GGA found no magnetic order in half, and typically differed by a factor of two in the rest."}, "notes": ["The remaining notes are on the crystal's structure and ground state.", "r²SCAN can give a metal moments that are too large, or that the real one lacks, and can choose the wrong order."], "caution": "The crystal's structure or ground state is in some doubt; see the notes after the results.", "structure": {"cell": {"a": 3.114, "c": 3.557}, "sites": [["Mg", "1a", 0, 0, 0], ["Ni", "1d", 0.5, 0.5, 0.5], ["N", "1c", 0.5, 0.5, 0]], "relaxed_in": "r²SCAN", "starting_structure": "a calculated one from the Alexandria database"}, "values": {"log_moment_slope_with_log_volume": 0.56, "hydrostatic_bulk_modulus_GPa": 125}, "ground_state": {"method": "r²SCAN", "program": "dft", "energy_above_hull_meV_per_atom": 69, "magnetic_order": "antiferromagnetic"}, "notes_on_the_results": {"notes": ["With 2% less and more volume (steps of 0.02 in ln V), and the shape and atoms relaxed, in the same magnetic order, the pressure changes by +2.61 and −2.39 GPa, which is a bulk modulus of 125 GPa. Each 1% of volume changes a by 0.44% and c by 0.12%.", "The integral of the spin density's size, which is 0.27 μB per atom, changes by −1.13% when squeezed and by +1.10% when stretched, so d ln m/d ln V is 0.56.", "The remaining notes are on the crystal's structure and ground state.", "In its magnetic order, a distortion shifts atoms by up to 0.01 Å, which is averaged out in the structure that is given.", "Without a U, r²SCAN may turn an insulating nitride with moments into a metal: in our tests HSE06 opened a gap of over 0.3 eV in 12 of 40 such metals."]}, "run_times": {"this_property": ["r²SCAN relaxation in a fixed cell, 5 runs (12 atoms, 800 k-points, spin-polarised): from 6 s (2 steps) to 27 s (1 step) on 16 vCPUs, summing to 66 s."]}}